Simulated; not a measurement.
{"formula": "Cs2RbInP2", "space_group": "Ibam", "property": "point defect", "of": {"defect": "C on P's site"}, "method": {"name": "DD-RSH-CAM supercell at one k-point, with the atoms held where r²SCAN+rVV10 left them after a search in PBEsol, and corrected for its size", "program": "VASP 6.6.1, with our DFT code for the band gap and the permittivities, and pydefect 0.10.1 for the correction", "known_error": "Four deep acceptors' levels were 0.4 to 1.2 eV deeper than measured."}, "notes": ["Charges from +3 to −1 were calculated, in a supercell of 48 atoms whose images lie 10.4 Å apart. There, at one mean-value k-point, away from Γ, VASP relaxed 19 defect structures with PBEsol, and then, with r²SCAN+rVV10, the best at each charge that the defect held. A relaxation stops, often at its first step in the second functional, once it is predicted to gain under 4 meV more in the first or 8 meV in the second, and that gain is counted. One that runs out of steps may have up to 50 meV left. The size correction (after Kumagai and Oba) uses a static permittivity of 9.5 to 14.1 by axis.", "The remaining notes are on the crystal's structure and ground state.", "The gap in r²SCAN+rVV10 is typically 20 to 30% too narrow, by our tests."], "caution": "Some of these results are doubtful; see the notes after them.", "values": {"host_band_gap_eV": 1.92, "stable_charges": [3, 2, 1, 0], "transition_levels": [{"charges": "+3/+2", "above_valence_band_eV": 0.01, "below_conduction_band_eV": 1.9}, {"charges": "+2/+1", "above_valence_band_eV": 0.63, "below_conduction_band_eV": 1.29}, {"charges": "+1/0", "above_valence_band_eV": 1.04, "below_conduction_band_eV": 0.88}]}, "structure": {"cell": {"a": 7.793, "b": 15.658, "c": 6.931}, "sites": [["Cs", "8j", 0.2345, 0.3218, 0], ["Rb", "4a", 0, 0, 0.25], ["In", "4b", 0.5, 0, 0.25], ["P", "8j", 0.1808, 0.5909, 0]], "relaxed_in": "r²SCAN+rVV10", "starting_structure": "a calculated one from the Alexandria database"}, "ground_state": {"method": "r²SCAN+rVV10", "program": "our DFT code", "energy_above_hull_meV_per_atom": 0, "magnetic_order": "none"}, "notes_on_the_results": {"notes": ["VASP then ran DD-RSH-CAM on six of the defect's structures and on the perfect cell, with the atoms held. Those are the states that were stable in r²SCAN or might become so, and the hybrid hasn't tested any other charge. The valence-band top is the perfect cell's highest level, moved by r²SCAN's step from its k-point to the true top, and the gap of 1.9 eV is DD-RSH-CAM's by our DFT code. DD-RSH-CAM's share of exact exchange falls from 100% at short range to 17% at long range, which is the inverse of the crystal's electronic permittivity, and is half way between at 0.4 Å.", "As the Fermi level rises through the gap, the defect's charge goes from +3 to +2, then +1, then 0. (+3/+2) lies 0.01 eV above the valence-band top and 1.90 eV below the conduction-band bottom. (+2/+1) lies 0.63 eV above the valence-band top and 1.29 eV below the conduction-band bottom. (+1/0) lies 1.04 eV above the valence-band top and 0.88 eV below the conduction-band bottom. No negative state was found to be stable in the gap (though the crossing (0/−1) lies only 0.07 eV inside the conduction band).", "Counting from the valence-band top, the study from r²SCAN+rVV10's energies, in HSE06's gap of 1.6 eV, has (+2/+1) at 0.38 eV; (+1/0) at 0.73 eV. That puts (+2/+1) 1.17 eV and (+1/0) 0.83 eV below HSE06's conduction-band bottom.", "At a charge of 0, with one unpaired electron and 59% of the atoms' spin on one C and one P, it has 1 P at 1.73 Å, 2 In at 2.29 Å and 1 Cs at 3.28 Å, where P had 2 In at 2.65 Å, 2 Rb at 3.35 Å and 2 Cs at 3.51 to 3.68 Å (of which 1 Cs is now 6.37 Å away and 2 Rb are now 5.43 Å away), and lies 3.2 Å off the site, and one P atom has moved 0.8 Å away from the defect's site. At a charge of +1, with two unpaired electrons and 53% of the atoms' spin on one C and one P, it has 1 P at 1.75 Å, 2 In at 2.19 Å and 1 Cs at 3.41 Å, where P had 2 In at 2.65 Å, 2 Rb at 3.35 Å and 2 Cs at 3.51 to 3.68 Å (of which 1 Cs is now 6.35 Å away and 2 Rb are now 5.21 Å away), and lies 3.1 Å off the site, and one P atom has moved 0.7 Å away from the defect's site. At a charge of +2, with one unpaired electron and 53% of the atoms' spin on one C, two P and one In, it has 1 P at 1.71 Å, 2 In at 2.19 to 2.25 Å and 1 Cs at 3.40 Å, where P had 2 In at 2.65 Å, 2 Rb at 3.35 Å and 2 Cs at 3.51 to 3.68 Å (of which 1 Cs is now 6.35 Å away and 2 Rb are now 5.25 Å away), and lies 3.1 Å off the site. At a charge of +3, it has 1 P at 1.68 Å, 2 In at 2.21 Å and 1 Cs at 3.61 Å, where P had 2 In at 2.65 Å, 2 Rb at 3.35 Å and 2 Cs at 3.51 to 3.68 Å (of which 1 Cs is now 6.42 Å away and 2 Rb are now 5.09 Å away), and lies 3.0 Å off the site.", "That near the valence-band top, and at so high a charge, (+3/+2) may not lie in the gap at all, given the error of the correction for the cell's size.", "Each charge's spin was chosen at a k-point that splits degenerate levels, and in PBEsol unless another came close there, so a higher one may be the true one. At a charge of 0, +1, +2 and +3 it has moved so far that it is really an interstitial beside a vacancy. Only the nearest neighbours are listed, so longer bonds may be left out.", "In r²SCAN another spin lay about as low at a charge of +2. The hybrid wasn't run with that spin, so such a charge may be more stable than it seems here."]}, "run_times": {"this_property": ["Our DFT code, r²SCAN DFPT permittivity and Born charges with their ground state (12 atoms, 48 k-points, further k-points of its own for the field's response): 56 s on 16 vCPUs (Intel Xeon).", "Our DFT code, RPA@r²SCAN dielectric matrix at one q-point with its ground state (12 atoms, 3 k-points, 1,764 empty bands, 150 eV screening cutoff): 2.2 min on 16 vCPUs (Intel Xeon).", "Our DFT code, DD-RSH-CAM single point (12 atoms, 32 k-points): 2.0 min on 16 vCPUs (Intel Xeon).", "Our DFT code, DD-RSH-CAM's screened stand-in single point with band energies (12 atoms, 32 k-points, bands at 2 k-points): 2.9 min on 16 vCPUs (Intel Xeon).", "Our DFT code, r²SCAN single point, 2 runs (12 atoms): 11 s (24 k-points) and 16 s (96 k-points) on 4 vCPUs (Intel Xeon).", "Our DFT code, r²SCAN single point with band energies, 3 runs (12 atoms): from 14 s (48 k-points, bands at 4 k-points) to 22 s (24 k-points, bands at 30 k-points) on 4 vCPUs (Intel Xeon), summing to 52 s.", "Our DFT code, HSE06 single point with band energies (12 atoms, 32 k-points, bands at 2 k-points): 1.7 min on 16 vCPUs (AMD EPYC).", "Our DFT code, r²SCAN DFPT Γ-point phonons, permittivity and Born charges with their ground state (12 atoms, 48 k-points, further k-points of its own for the field's response): 43 s on 16 vCPUs (AMD EPYC).", "pydefect, finite-size charge corrections, 28 runs: 2 to 4 s each on 4 vCPUs, summing to 81 s.", "Its runs, timed or not, include those on the perfect crystal, and the semilocal search for the defect's structures."]}}